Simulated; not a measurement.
{"material": "amorphous La₀.₇P₀.₃O₁.₈ on GaN", "family": "amorphous insulators on GaN and silicon carbide", "design": {"channel": "GaN", "host": "La", "guest": "P", "share": 0.3, "nitrogen": 0}, "what": "one cell of amorphous La₀.₇P₀.₃O₁.₈", "formula": "La24O61P10", "method": "Quenched from the melt with the learned potential PET-MAD, which also gave the vibrations, and relaxed with its cell in r²SCAN (our DFT code). The gap with vibrations is from one snapshot, so its difference from the gap at rest is noisy. A gap is at Γ. It passes over one filled level for every 20 anions, and up to as many empty ones that are spread over fewer than ten atoms. The optical permittivity is from r²SCAN in VASP.", "check_against_measurements": {"summary": "Barriers for holes were compared with 18 photoemission values from three groups, mostly of simple oxides on GaN. A change of insulator within one group's values was 0.63 eV off, against 1.03 eV for predicting no change, but among the metal oxides alone it was hardly better than predicting no change. Barriers for electrons failed the same check (1.6 eV off, no better than no change), and oxynitrides, the interface's own dipole and the other properties are unchecked.", "properties": {"barrier for holes": {"bar": "missed, with an error in a change of 0.63 eV, where 0.5 was allowed and predicting no change gives 1.03", "least_change_taken_as_resolved": "0.65 eV"}}, "failed": {"barrier for electrons": "an error in a change of 1.63 eV, against a bar of 0.50 and 1.60 for predicting no change"}}, "known_limit": "Against 12 measured cases on GaN and SiC, ten of this method's conduction edges were within about 0.8 eV, as often high as low. MgO's was about 3 eV too low, and that of an oxide of Al and Ti 1.5 eV too high. So a change in the barrier for electrons between insulators was no better than predicting none.", "caveats": ["By our own rule, a cell is partly crystallised if its cations' strongest Bragg peak is over half a perfect crystal's. Glassy ones have 0.15 to 0.4 of it, and some lie between.", "The hybrid's gaps of these glasses can miss those of real films by about 2 eV either way. Silica's is 9.9 eV against a measured 8.9 (Afanas'ev and Stesmans, 2000), and MgO's barriers on GaN are 2.3 eV for holes and 0.1 for electrons, against a measured 1.2 and 2.8 (Supardan and colleagues, 2019)."], "quench_ps": 14.4, "partly_crystallised": false, "density_g_cm3": 5.061, "optical_permittivity_zz": 3.35, "gap_ev": {"r2scan": 4.516, "hse06": 5.61, "dielectric_dependent_pbe0": 6.79, "dielectric_dependent_pbe0_with_vibrations": 6.608}, "cations": {"La": {"anions_around": 7.0, "median_bond_angstrom": 2.523}, "P": {"anions_around": 4.0, "median_bond_angstrom": 1.543}}, "largest_force_left_ev_angstrom": 0.034, "structure_from_learned_potential": {"lattice_angstrom": [[11.405, 0.0, 0.0], [0.0, 11.405, 0.0], [0.0, 0.0, 11.405]], "sites_fractional": [["O", 0.4405, 0.8953, 0.7204], ["La", 0.2928, 0.8926, 0.8801], ["O", 0.2389, 0.5424, 0.0457], ["O", 0.7526, 0.5203, 0.2941], ["P", 0.6495, 0.7293, 0.6018], ["O", 0.2226, 0.7673, 0.0597], ["O", 0.9345, 0.5725, 0.6413], ["O", 0.2304, 0.472, 0.5486], ["La", 0.0658, 0.8067, 0.2341], ["O", 0.6117, 0.0238, 0.7908], ["La", 0.359, 0.2711, 0.1918], ["La", 0.2363, 0.56, 0.3526], ["La", 0.3118, 0.2918, 0.5132], ["O", 0.5767, 0.6722, 0.0427], ["O", 0.979, 0.4032, 0.4491], ["La", 0.5469, 0.5456, 0.3539], ["O", 0.1826, 0.284, 0.0736], ["La", 0.9266, 0.7147, 0.7758], ["P", 0.1129, 0.7962, 0.573], ["O", 0.5092, 0.1202, 0.1556], ["O", 0.744, 0.5847, 0.8505], ["O", 0.492, 0.0774, 0.6107], ["O", 0.5985, 0.2945, 0.7333], ["O", 0.4783, 0.4779, 0.7952], ["La", 0.987, 0.0591, 0.5608], ["O", 0.0602, 0.6041, 0.252], ["P", 0.7719, 0.4756, 0.9217], ["P", 0.043, 0.2906, 0.4159], ["La", 0.464, 0.5059, 0.0283], ["O", 0.7042, 0.6525, 0.5061], ["O", 0.0793, 0.6513, 0.9387], ["O", 0.7972, 0.0206, 0.5119], ["O", 0.1461, 0.3094, 0.3313], ["La", 0.7455, 0.3367, 0.183], ["La", 0.759, 0.6797, 0.145], ["O", 0.9858, 0.9428, 0.8439], ["La", 0.0423, 0.439, 0.0328], ["O", 0.5259, 0.9829, 0.3323], ["O", 0.2852, 0.8883, 0.3074], ["La", 0.4523, 0.8037, 0.1711], ["O", 0.4995, 0.4198, 0.5797], ["O", 0.94, 0.3149, 0.1488], ["O", 0.3745, 0.395, 0.3572], ["O", 0.9857, 0.8381, 0.5976], ["P", 0.238, 0.0162, 0.3202], ["La", 0.9873, 0.3809, 0.6867], ["O", 0.7306, 0.1766, 0.0468], ["O", 0.454, 0.8757, 0.9768], ["O", 0.9685, 0.1381, 0.9446], ["O", 0.7802, 0.8022, 0.9615], ["O", 0.7417, 0.7744, 0.6898], ["P", 0.2074, 0.656, 0.9815], ["O", 0.4148, 0.3012, 0.9941], ["La", 0.4018, 0.8879, 0.4963], ["La", 0.3352, 0.5956, 0.6606], ["O", 0.662, 0.4057, 0.9586], ["O", 0.5437, 0.4102, 0.1852], ["O", 0.6815, 0.9811, 0.1884], ["O", 0.5505, 0.6731, 0.6719], ["O", 0.0822, 0.1232, 0.7532], ["O", 0.1059, 0.0057, 0.3458], ["O", 0.5999, 0.8385, 0.5369], ["O", 0.1096, 0.726, 0.4569], ["La", 0.2484, 0.248, 0.8806], ["La", 0.047, 0.1503, 0.1648], ["O", 0.2972, 0.6717, 0.8795], ["La", 0.6058, 0.7694, 0.8681], ["La", 0.5809, 0.2019, 0.934], ["La", 0.9053, 0.5948, 0.4272], ["O", 0.3974, 0.6183, 0.2251], ["La", 0.7318, 0.8824, 0.3801], ["O", 0.3725, 0.6828, 0.4818], ["O", 0.1543, 0.7231, 0.6791], ["O", 0.6118, 0.7375, 0.2783], ["P", 0.0462, 0.0605, 0.8672], ["O", 0.3779, 0.3052, 0.7152], ["O", 0.1626, 0.0446, 0.9387], ["P", 0.4947, 0.3767, 0.7085], ["O", 0.6552, 0.1621, 0.3198], ["O", 0.8276, 0.5118, 0.043], ["O", 0.8757, 0.7654, 0.305], ["O", 0.8641, 0.2199, 0.627], ["O", 0.9585, 0.1951, 0.3746], ["O", 0.2531, 0.0798, 0.2027], ["La", 0.6945, 0.1784, 0.5577], ["O", 0.0998, 0.2445, 0.5338], ["O", 0.4025, 0.0831, 0.819], ["La", 0.8203, 0.9941, 0.0121], ["O", 0.9615, 0.9562, 0.1405], ["O", 0.3056, 0.0816, 0.4161], ["P", 0.592, 0.0669, 0.2465], ["O", 0.8675, 0.4018, 0.8636], ["O", 0.1193, 0.3887, 0.8404], ["P", 0.4894, 0.0228, 0.7337], ["O", 0.1929, 0.9049, 0.5651]]}, "structure_after_r2scan": {"lattice_angstrom": [[11.375, -0.138, -0.048], [-0.138, 11.663, -0.281], [-0.048, -0.281, 11.434]], "sites_fractional": [["O", 0.4357, 0.8829, 0.7297], ["La", 0.276, 0.8861, 0.8802], ["O", 0.233, 0.5401, 0.031], ["O", 0.7483, 0.5236, 0.2942], ["P", 0.6544, 0.7295, 0.6079], ["O", 0.2074, 0.7587, 0.0545], ["O", 0.9381, 0.5734, 0.6287], ["O", 0.2254, 0.4821, 0.5405], ["La", 0.0607, 0.8108, 0.232], ["O", 0.6073, 0.002, 0.8266], ["La", 0.3763, 0.2683, 0.1801], ["La", 0.2316, 0.563, 0.3466], ["La", 0.3034, 0.3055, 0.4977], ["O", 0.5618, 0.6651, 0.0351], ["O", 0.9617, 0.3966, 0.4366], ["La", 0.5422, 0.5487, 0.3457], ["O", 0.1917, 0.2822, 0.0642], ["La", 0.9386, 0.714, 0.7643], ["P", 0.1177, 0.8043, 0.5677], ["O", 0.5017, 0.1063, 0.206], ["O", 0.7673, 0.607, 0.8811], ["O", 0.5132, 0.0603, 0.6386], ["O", 0.6017, 0.3169, 0.7072], ["O", 0.4617, 0.4741, 0.7908], ["La", 0.996, 0.0631, 0.5531], ["O", 0.0582, 0.6042, 0.2533], ["P", 0.7795, 0.4861, 0.925], ["P", 0.0346, 0.2908, 0.4071], ["La", 0.4548, 0.5001, 0.0192], ["O", 0.7098, 0.66, 0.5058], ["O", 0.0687, 0.6332, 0.9271], ["O", 0.8092, 0.0174, 0.5074], ["O", 0.1386, 0.3154, 0.3265], ["La", 0.751, 0.3404, 0.1869], ["La", 0.7492, 0.6761, 0.135], ["O", 0.0297, 0.9048, 0.8494], ["La", 0.043, 0.4225, 0.0203], ["O", 0.5619, 0.017, 0.3961], ["O", 0.3012, 0.9018, 0.3059], ["La", 0.4393, 0.793, 0.1644], ["O", 0.4784, 0.4333, 0.5731], ["O", 0.939, 0.2951, 0.1292], ["O", 0.3724, 0.3986, 0.3425], ["O", 0.9902, 0.8437, 0.5907], ["P", 0.2463, 0.0227, 0.327], ["La", 0.9832, 0.3858, 0.676], ["O", 0.7033, 0.1864, 0.0477], ["O", 0.4369, 0.8636, 0.9803], ["O", 0.9499, 0.0978, 0.9283], ["O", 0.7468, 0.8255, 0.0002], ["O", 0.7465, 0.7742, 0.7], ["P", 0.1967, 0.6486, 0.9708], ["O", 0.4254, 0.2921, 0.9806], ["La", 0.4077, 0.8951, 0.5034], ["La", 0.3393, 0.6057, 0.6519], ["O", 0.6614, 0.4226, 0.9403], ["O", 0.5473, 0.4147, 0.1747], ["O", 0.6979, 0.0112, 0.2325], ["O", 0.5576, 0.6673, 0.6738], ["O", 0.0864, 0.0908, 0.754], ["O", 0.1141, 0.0025, 0.3494], ["O", 0.6026, 0.8355, 0.5507], ["O", 0.1138, 0.733, 0.4499], ["La", 0.2505, 0.2353, 0.8688], ["La", 0.059, 0.1462, 0.1584], ["O", 0.2843, 0.6691, 0.87], ["La", 0.598, 0.7744, 0.874], ["La", 0.5921, 0.2209, 0.9015], ["La", 0.9079, 0.5947, 0.4157], ["O", 0.3904, 0.6118, 0.2177], ["La", 0.7324, 0.8712, 0.3894], ["O", 0.3764, 0.6907, 0.4774], ["O", 0.1576, 0.7338, 0.672], ["O", 0.6046, 0.7449, 0.2722], ["P", 0.0502, 0.0347, 0.8683], ["O", 0.3818, 0.2915, 0.6983], ["O", 0.1616, 0.0518, 0.951], ["P", 0.4861, 0.3811, 0.6947], ["O", 0.6567, 0.2024, 0.3408], ["O", 0.8335, 0.5, 0.0525], ["O", 0.8734, 0.7619, 0.2936], ["O", 0.8686, 0.2192, 0.6267], ["O", 0.9588, 0.1886, 0.3614], ["O", 0.2572, 0.0899, 0.2152], ["La", 0.6954, 0.1669, 0.5545], ["O", 0.093, 0.2552, 0.5262], ["O", 0.4008, 0.072, 0.8301], ["La", 0.8005, 0.0074, 0.0443], ["O", 0.9674, 0.9584, 0.1428], ["O", 0.3099, 0.0877, 0.4295], ["P", 0.6017, 0.0867, 0.2899], ["O", 0.8686, 0.4162, 0.8546], ["O", 0.1143, 0.3647, 0.8308], ["P", 0.4919, 0.0056, 0.7553], ["O", 0.2007, 0.9099, 0.564]]}, "run_times": ["r²SCAN and HSE06 on the channel's crystal in our DFT code (4 atoms): 11 s on 16 vCPUs (Intel Xeon).", "melt, quench and vibrations of the glass with PET-MAD, 6 runs (95 atoms): 1,522 to 2,296 s each on 4 vCPUs (AMD EPYC).", "r²SCAN relaxation of the glass in our DFT code, 6 runs (95 atoms): 286 to 818 s each on 16 vCPUs (AMD EPYC).", "levels of the glass in our DFT code, once with HSE06 and twice with dielectric-dependent PBE0, 6 runs (95 atoms): 222 to 416 s each on 16 vCPUs (AMD EPYC, Intel Xeon).", "melt and quench of the insulator on the channel with PET-MAD, 10 runs (278 atoms): 1,310 to 2,300 s each on 16 vCPUs (AMD EPYC).", "r²SCAN relaxation of the stack in our DFT code, 10 runs (368 atoms): 522 to 1,281 s each on 16 vCPUs (Intel Xeon)."]}